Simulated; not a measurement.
{"formula": "Rb2UIBr5", "space_group": "Cm", "property": "refractive index and optical absorption", "method": {"name": "r²SCAN+U by independent particles, moved to HSE06's gap, without excitons, local fields, phonons or spin–orbit coupling", "program": "dft", "known_error": "We have no test on magnets, and in our tests on 54 other crystals with direct gaps over 1.2 eV, it missed the refractive index measured below the gap by 3% on average."}, "notes": ["Spin–orbit coupling, which is left out, splits a partly filled f shell, and may change the gap and this spectrum markedly.", "The onsets share the error of HSE06's gap. We have no test on such magnets, and in our tests on four magnetic dioxides of actinides HSE06 missed the measured gap by 0.3 eV on average.", "Coordinates of k are in the reciprocal axes of the conventional cell.", "The remaining notes are on the crystal's structure and ground state.", "The ground state's moments on uranium are the spins alone, without the orbital moments that spin–orbit coupling brings. The real moments on uranium, and their order, may be quite different, or they may vanish.", "An order of f orbitals can distort a crystal far more here than it really does.", "In our tests on UO₂, CeO₂ and CeF₃, the gap in r²SCAN+U was about 1 to 3 eV too narrow (against the measured gaps in Chen and Kaltsoyannis, J. Phys. Chem. C 126, 11426, 2022; Lukens et al., Chemical Science, 2023; and Itoh et al., Journal of Luminescence, 2009).", "With spin–orbit coupling a gap in r²SCAN+U is usually too narrow, so it needn't be nearer the real one than the gap without.", "r²SCAN+U can choose the wrong magnetic order, or give one to a crystal that really has none."], "caution": "The crystal's structure or ground state is in some doubt; see the notes after the results.", "values": {"refractive_index_at_long_wavelengths": 1.77, "electronic_permittivity": 3.14, "refractive_index_at_589_nm": 1.82, "refractive_index_at_589_nm_by_polarisation": {"along b": 1.8, "at 3° from c": 1.81, "nearly perpendicular to the bc plane": 1.84}, "birefringence_at_long_wavelengths": 0.024, "birefringence_at_589_nm": 0.032, "abbe_number": 23, "onset_of_direct_absorption_at_1_per_μm_eV": 3.09, "onset_above_band_gap_eV": 0.14, "onset_of_direct_absorption_at_10_per_μm_eV": 4.9, "direct_absorption_at_589_nm_per_μm": 0, "efficiency_of_an_ideal_solar_cell_0.5_μm_thick_by_direct_absorption_percent": 1.7}, "structure": {"cell": {"a": 13.94, "b": 7.809, "c": 8.02, "beta": 124.63}, "sites": [["Rb", "2a", 0, 0, 0], ["Rb", "2a", 0.4888, 0, 0.4414], ["U", "2a", 0.2412, 0, 0.7288], ["I", "2a", 0.5015, 0, 0.913], ["Br", "2a", 0.0028, 0, 0.5619], ["Br", "4b", 0.2058, 0.2482, 0.4499], ["Br", "4b", 0.2839, 0.2492, 0.0119]], "relaxed_in": "r²SCAN+U (U = 1 eV on uranium)", "starting_structure": "a calculated one from the Alexandria database"}, "ground_state": {"method": "r²SCAN+U", "program": "dft", "energy_above_hull_meV_per_atom": 8, "magnetic_order": "ferromagnetic", "kind_of_order_is_decided_in_this_method": false}, "notes_on_the_results": {"notes": ["Every transition is moved up by 1.27 eV, which makes the least direct gap 2.99 eV, as in HSE06. The band gap in HSE06 is 2.95 eV, and without phonons nothing is absorbed between the two.", "The transition across r²SCAN+U's least direct gap, at the zone-boundary point k = (1, 0, −0.5), is forbidden or nearly so: its Kane energy 2|p|²/m is under 0.01 eV. The first transition at that point whose mean Kane energy is 1 eV or more lies 2.17 eV higher.", "The polarisations' onsets lie close together: their spread, from where one reaches 1 per μm to where all do, is 0.08 eV.", "Up to 10 eV, the mean ε₂, smoothed by 0.1 eV, has peaks of 1.9 at 5.4 eV and 3.2 at 7.2 eV.", "Sunlight (AM1.5G) offers 2.2 mA/cm² above the band gap of 2.95 eV, of which a film 500 nm thick on a mirror, with no reflection at its front, absorbs 0.7. With only the radiative loss of a perfect absorber with that gap, a film's efficiency would be 1.7%.", "In a magnet one shift for all transitions is crude, and those within an ion's own shell, which colour many such crystals, are missing. With uranium, spin–orbit coupling could lower the edge by anything from almost nothing to about 1.2 eV, and no value from this spectrum is corrected for that. If p, d or f levels of uranium and I form a band edge, spin–orbit coupling mixes them, which can brighten a weak or forbidden transition, though not one that parity forbids. r²SCAN+U misplaces the f levels of uranium, so the transitions from or to them are unreliable.", "The remaining notes are on the crystal's structure and ground state.", "The crystal's relaxation moved far from the starting structure.", "The crystal's relaxation began in space group I4mm with 9 atoms in the primitive cell, and didn't keep that symmetry.", "The magnetic order is undecided, since the lowest states are too close to rank with confidence. The spins lie 7.8 Å or more apart and hardly couple, so they would be paramagnetic at all but the lowest temperatures.", "The gap depends on the order: in r²SCAN+U and on the same k-points, another state, with opposed spins and no net moment, has a gap that is 0.09 eV wider."]}, "run_times": {"this_property": ["HSE06 single point with band energies, 2 runs (9 atoms, 3×3×3 k-mesh, bands at 9 k-points, spin-polarised): 11 to 13 min each on 16 vCPUs (Intel Xeon).", "PBEsol+U single point, 2 runs (9 atoms, 2×2×2 k-mesh, spin-polarised): 9 s to 1.9 min each on 4 vCPUs (Intel Xeon).", "PBEsol+U search for the lowest filling of the orbitals (9 atoms, 2×2×2 k-mesh, spin-polarised, light settings): 2.6 min on 4 vCPUs (Intel Xeon).", "r²SCAN+U single point with independent-particle optics, 2 runs (9 atoms, 128 k-points, spin-polarised): 1.7 min (1 k-point for the optics, 32 empty bands) and 8.2 min (73 empty bands, k·p interpolation between the k-points) on 16 vCPUs (Intel Xeon).", "Together these used 9.3 vCPU-hours."]}}